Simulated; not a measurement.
{"formula": "LaYFe2Si4", "space_group": "Pm", "property": "Bader charges", "method": {"name": "r²SCAN, with Bader's analysis of the density", "program": "our DFT code", "known_error": "In our tests on over 100 crystals, our DFT code's and VASP's mean charges of an element differed by 0.01 e in the median, and by about 0.3 e at most, in perchlorates, where our DFT code's match a calculation with all the electrons."}, "notes": ["Sites are numbered by element in the order of the structure's list, and are given only where an element's atoms differ by 0.05 e or more.", "A Bader charge is not an oxidation state: in a salt it's usually smaller, and in an alloy it also counts how the atoms share the space.", "Our own script averages the atoms' charges, and gives any maximum of the density on a bond between two like atoms of a non-metal or metalloid to those atoms.", "Electrons between the atoms, as in an electride, count as an atom's unless the density has a maximum there.", "The remaining notes are on the crystal's structure and ground state.", "r²SCAN puts the magnetic metals Cr, Fe and Co too low in energy beside many of their compounds, so one that has been made can seem unstable, most of all where that element is among its competing phases.", "r²SCAN can give a metal moments that are too large, or that the real one lacks, and can choose the wrong order."], "caution": "The crystal's structure or ground state is in some doubt; see the notes after the results.", "values": {"mean_charges_e": {"La": 1.41, "Y": 1.67, "Fe": -0.43, "Si": -0.56}, "charges_of_unlike_sites_e": {"Fe1": -0.51, "Fe2": -0.35, "Si1": -0.28, "Si2": -0.82, "Si3": -0.87, "Si4": -0.26}, "mean_basin_volumes_Å3": {"La": 20.6, "Y": 15.4, "Fe": 14.1, "Si": 18.8}}, "structure": {"cell": {"a": 4.348, "b": 4.032, "c": 8.179, "beta": 103.8}, "sites": [["La", "1a", 0, 0, 0], ["Y", "1b", 0.2153, 0.5, 0.4158], ["Fe", "1a", 0.7187, 0, 0.5887], ["Fe", "1b", 0.4843, 0.5, 0.8169], ["Si", "1a", 0.2789, 0, 0.6953], ["Si", "1a", 0.6506, 0, 0.3046], ["Si", "1b", 0.566, 0.5, 0.1175], ["Si", "1b", 0.9221, 0.5, 0.7032]], "relaxed_in": "r²SCAN", "starting_structure": "a calculated one from the Open Quantum Materials Database"}, "ground_state": {"method": "r²SCAN", "program": "our DFT code", "energy_above_hull_meV_per_atom": 37, "magnetic_order": "antiferromagnetic"}, "notes_on_the_results": {"notes": ["The remaining notes are on the crystal's structure and ground state.", "In its magnetic order, a distortion strains the crystal by up to 0.3% and shifts atoms by up to 0.04 Å, which is averaged out in the structure that is given."]}, "run_times": {"this_property": ["Our DFT code, r²SCAN single point with Bader charges (16 atoms, 360 k-points, spin-polarised): 4.0 min on 16 vCPUs (AMD EPYC)."]}}